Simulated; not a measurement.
{"formula": "GaTe", "space_group": "P6_3/mmc", "property": "lattice thermal conductivity", "of": {"temperature_K": 600}, "method": {"name": "the phonons' Boltzmann equation with three-phonon, four-phonon and isotope scattering, and wave-like tunnelling between branches, on forces from r²SCAN+rVV10", "program": "The DFT code, phono3py 4.13 and FourPhonon 1.3, with our own scripts for the force constants", "known_error": "In our test of r²SCAN+rVV10 near 300 K on 14 crystals of layers or chains, and none of molecules, it was typically a factor of 1.4 from the measured value, and mostly too high."}, "notes": ["The conductivity is a mean over directions, for the perfect lattice as it is at 0 K, whether or not that survives to this temperature.", "The force constants were fitted to the forces in 78 randomly displaced supercells, with Born charges found by perturbation theory with r²SCAN.", "Across weak bonds the value is the least sure: in three layered crystals, other random supercells moved it by 11 to 24%, and the ratio of the best direction to the worst by up to 37%.", "The strongest bonds set the cubic forces' share, which says little of a loosely held atom.", "The carriers' medians are weighted by the heat that each mode carries, and that of the free path needn't be the product of the other two. These medians follow whichever modes still carry the heat, so more scattering can raise them.", "The carriers' speed along a direction is only its part that way, and the figures that name no direction are of the mean.", "Branches are counted from the lowest at each wavevector.", "The phonons' mesh has 1,445 wavevectors, and a listed mode's share of the heat is that of all its equivalent wavevectors together. The modes nearest Γ also stand for the longer waves that the mesh misses, so their shares, and those of the lowest frequencies, depend on the mesh. The four-phonon rates are sampled at random, so the lifetime and share of a mode that is scattered mostly that way can be far off.", "Tunnelling between branches is in the conductivity, and is left out of the shares of the heat and of the medians. Tunnelling isn't calculated again for any figure in grains, with one isotope or without four-phonon scattering.", "The grains' walls are taken to scatter every phonon.", "Wavevectors q are in the reciprocal axes of the conventional cell.", "The values leave out spin–orbit coupling.", "The remaining notes are on the crystal's structure and ground state.", "Without spin–orbit coupling, a narrow gap in r²SCAN+rVV10 of a compound of Sb, Te, Hg or Tl can be too wide as well as too narrow."], "structure": {"cell": {"a": 4.068, "c": 16.987}, "sites": [["Ga", "4f", "1/3", "2/3", 0.1786], ["Te", "4f", "1/3", "2/3", 0.6044]], "relaxed_in": "r²SCAN+rVV10", "starting_structure": "a calculated one from the Materials Project"}, "values": {"conductivity_W_per_m_K": 5.5, "conductivity_by_axis_W_per_m_K": {"a": 7.8, "b": 7.8, "c": 0.83}, "isotopically_pure_conductivity_W_per_m_K": 5.6, "conductivity_in_100_nm_grains_W_per_m_K": 3.4, "lattice_thermal_diffusivity_mm2_per_s": 4.0, "isochoric_heat_capacity_MJ_per_m3_K": 1.35, "heat_carriers": {"median_free_path_nm": 57, "median_speed_km_per_s": 1.8, "median_lifetime_ps": 24, "percent_of_heat_capacity_that_carries_half_the_heat": 2.5}, "heat_carriers_along_the_best_direction": {"median_speed_km_per_s": 1.5, "median_lifetime_ps": 24, "percent_of_heat_capacity_that_carries_half_the_heat": 1.7}, "heat_carriers_along_the_worst_direction": {"median_speed_km_per_s": 0.8, "median_lifetime_ps": 45, "percent_of_heat_capacity_that_carries_half_the_heat": 0.24}, "frequency_below_which_heat_is_carried_cm-1": {"50%": 42, "90%": 73}, "percent_of_heat_by_frequency_cm-1": {"0 to 20": 11, "20 to 30": 20, "30 to 40": 12, "40 to 50": 20, "50 to 60": 13, "60 to 70": 8, "70 to 80": 9, "80 to 90": 3, "over 90": 3}, "percent_of_heat_by_branch": {"1": 12, "2": 12, "3": 17, "4": 15, "5": 15, "6": 10, "7 to 24": 20}, "modes_that_carry_the_most_heat": [{"branch": 4, "at": "q = (1/17, 0, 1/5)", "equivalent_wavevectors": 12, "frequency_cm-1": 22, "speed_km_per_s": 3.5, "lifetime_ps": 86, "percent_of_heat": 4.5}, {"branch": 3, "at": "q = (1/17, 0, 0)", "equivalent_wavevectors": 6, "frequency_cm-1": 21, "speed_km_per_s": 3.6, "lifetime_ps": 120, "percent_of_heat": 4.1}, {"branch": 2, "at": "q = (1/17, 0, 0)", "equivalent_wavevectors": 6, "frequency_cm-1": 13, "speed_km_per_s": 2.2, "lifetime_ps": 170, "percent_of_heat": 2.1}, {"branch": 2, "at": "q = (1/17, 0, 1/5)", "equivalent_wavevectors": 12, "frequency_cm-1": 14, "speed_km_per_s": 2.1, "lifetime_ps": 100, "percent_of_heat": 2.0}, {"branch": 5, "at": "q = (2/17, 0, 1/5)", "equivalent_wavevectors": 12, "frequency_cm-1": 41, "speed_km_per_s": 3.1, "lifetime_ps": 42, "percent_of_heat": 1.5}, {"branch": 5, "at": "q = (1/17, 1/17, 1/5)", "equivalent_wavevectors": 12, "frequency_cm-1": 35, "speed_km_per_s": 3.1, "lifetime_ps": 40, "percent_of_heat": 1.4}, {"branch": 5, "at": "q = (1/17, 0, 2/5)", "equivalent_wavevectors": 12, "frequency_cm-1": 24, "speed_km_per_s": 2.9, "lifetime_ps": 40, "percent_of_heat": 1.3}, {"branch": 1, "at": "q = (1/17, 0, 1/5)", "equivalent_wavevectors": 12, "frequency_cm-1": 12, "speed_km_per_s": 1.7, "lifetime_ps": 88, "percent_of_heat": 1.2}], "heat_capacity_weighted_anharmonic_linewidth_percent_of_frequency": 1.7, "cubic_forces_at_classical_thermal_displacements_percent_of_harmonic": 25, "four_phonon_percent_of_heat_carrying_phonons_scattering": 23, "tunnelling_percent_of_conductivity": 1}, "ground_state": {"method": "r²SCAN+rVV10", "program": "dft", "energy_above_hull_meV_per_atom": 0, "magnetic_order": "none"}, "notes_on_the_results": {"notes": ["The conductivity would be 40% higher without four-phonon scattering, and 12% lower in the relaxation-time approximation.", "Our own correction for the longest sound waves, which phono3py's mesh samples poorly, gives 7% of the conductivity.", "A separate calculation of its harmonic spectrum, by frozen waves, found no imaginary mode at its own wavevectors."]}, "run_times": {"this_property": ["Drawing of randomly displaced supercells: 1 s on 4 vCPUs (Intel Xeon).", "r²SCAN+rVV10 single point, 64 runs: from 15 s (32 atoms, 6 k-points) to 1.7 min (40 atoms, 4 k-points) on 16 vCPUs, summing to 36 min.", "r²SCAN+rVV10 single point, 18 runs: from 50 s (24 atoms, 9 k-points) to 2.1 min (32 atoms, 4 k-points) on 4 vCPUs, summing to 28 min.", "r²SCAN DFPT permittivity and Born charges with their ground state (8 atoms, 128 k-points, 576-point k-mesh for the field's response in a reduced basis): 3.4 min on 16 vCPUs (Intel Xeon).", "phono3py and FourPhonon, phonon Boltzmann transport with three-phonon scattering and randomly sampled four-phonon processes, after a fit of force constants to given forces (8 atoms, 1,445 three-phonon q-points): 4.3 min on 16 vCPUs (Intel Xeon).", "Together these used 13 vCPU-hours."]}}